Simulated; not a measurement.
{"formula": "Zr2Pd5Pt", "space_group": "Pbam", "property": "relaxed structure and formation energy", "method": {"name": "r²SCAN", "program": "dft", "known_error": "On alloys and other crystals with few anions or none in our tests, it missed measured formation enthalpies by 0.05 eV per atom and volumes by 1.5% on average. Its competing phases and elements may have used any of our builds. Put on one zero, their energies agreed within 0.13 meV per atom in nine of ten, but about one magnetic run in fifty ended in another state."}, "notes": ["A learned potential took the relaxation's first steps, and DFT finished it. No distortion of lower symmetry was looked for, except any that an order of spins or orbitals brings, so the crystal may be unstable against one.", "The values with spin–orbit coupling rest on a further run, with no atom moved. All the others leave it out.", "The hull is built from a list of measured and predicted phases of these elements, in the same method. Most of those were relaxed by a learned potential and then loosely by DFT, which in a few left the potential's cell as it was.", "In our tests the cohesive energies of 22 transition metals missed by 0.4 eV per atom on average, and a compound carries its elements' errors in proportion.", "The states at the Fermi level are averaged over about 0.1 eV.", "A label such as Pd1 counts that element's sites, in the structure's order.", "The formation energy is relative to ω-Zr (lower in r²SCAN than its usual form), fcc Pd (ferromagnetic in r²SCAN, unlike the real metal; the moments lower that metal by about 10 meV per Pd atom) and fcc Pt.", "Our list of phases has no other structure of this formula, so none was compared."], "values": {"formation_energy_eV_per_atom": -0.88, "energy_above_hull_meV_per_atom": 16, "cohesive_energy_eV_per_atom": 5.58, "band_gap_eV": 0.0, "states_at_fermi_level_per_eV_per_atom": 0.23, "unenhanced_sommerfeld_coefficient_mJ_per_K2_per_mol_of_atoms": 0.54, "density_g_per_cm3": 11.78, "volume_Å3_per_atom": 16.03, "magnetic_order": "none", "formation_energy_with_spin_orbit_eV_per_atom": -0.873, "band_gap_with_spin_orbit_eV": 0.0, "states_at_fermi_level_with_spin_orbit_per_eV_per_atom": 0.23, "dimensions_of_bonding": 3, "is_polar": false, "nearest_neighbours_Å": {"Zr–Pt": 2.81, "Pd–Pd": 2.82}, "neighbours": {"Zr": "2 Pt at 2.81 Å and 10 Pd (8 at 2.83 and 2 at 2.84 Å) [cuboctahedron]", "Pd1": "6 Pd (4 at 2.82 and 2 at 2.84 Å), 2 Pt at 2.83 Å and 4 Zr at 2.83 Å [cuboctahedron]", "Pd2": "6 Pd at 2.82 Å, 4 Zr (2 at 2.83 and 2 at 2.84 Å) and 2 Pt at 2.84 Å [cuboctahedron]", "Pd3": "7 Pd (4 at 2.82, 2 at 2.83 and 1 at 2.84 Å), 4 Zr at 2.83 Å and 1 Pt at 2.83 Å [cuboctahedron]", "Pt": "4 Zr at 2.81 Å and 8 Pd (4 at 2.83 and 4 at 2.84 Å) [cuboctahedron]"}, "shortest_distances_of_other_pairs_Å": {"Zr–Zr": 3.96, "Pt–Pt": 3.99}, "lowest_mixture_of_other_formulas": [{"formula": "ZrPd3", "space_group": "P6_3/mmc", "share_of_atoms": 0.5, "formation_energy_eV_per_atom": -0.847, "structure_is_from": "the Materials Project"}, {"formula": "ZrPd2Pt", "space_group": "Cmcm", "share_of_atoms": 0.5, "formation_energy_eV_per_atom": -0.946, "structure_is_from": "OQMD"}], "energy_above_that_mixture_meV_per_atom": 16}, "structure": {"cell": {"a": 5.669, "b": 11.343, "c": 3.987}, "sites": [["Zr", "4g", 0.2458, 0.3758, 0], ["Pd", "2b", 0, 0, 0.5], ["Pd", "4g", 0.2464, 0.1259, 0], ["Pd", "4h", 0.0036, 0.7498, 0.5], ["Pt", "2d", 0, 0.5, 0.5]], "relaxed_in": "r²SCAN", "before_relaxation": {"source": "a calculated one from the Alexandria database", "space_group": "Pbam", "cell": {"a": 5.711, "b": 11.428, "c": 4.031}, "sites": [["Zr", "4g", 0.2457, 0.3758, 0], ["Pd", "2b", 0, 0, 0.5], ["Pd", "4g", 0.2468, 0.1257, 0], ["Pd", "4h", 0.0034, 0.7497, 0.5], ["Pt", "2d", 0, 0.5, 0.5]]}}, "notes_on_the_results": {"notes": ["No lower state came from starting with parallel spins.", "It has no gap, as the valence and conduction bands overlap, by at least 0.53 eV.", "With spin–orbit coupling it has no gap, as the valence and conduction bands overlap by at least 0.52 eV. Without it there is none, as they overlap by at least 0.53 eV. The two overlaps come from different k-points, so a change in them needn't all be the coupling's."]}, "run_times": {"relaxation_and_ground_state": ["The learned potential PET-MAD, first guess at the structure, which DFT may not use (16 atoms): 10 s on 4 vCPUs (AMD EPYC).", "r²SCAN single point, 2 runs (16 atoms): 37 s (150 k-points, light settings) and 46 s (32 k-points, spin-polarised) on 4 vCPUs (Intel Xeon).", "r²SCAN single point, 3 runs (16 atoms): from 11 s (150 k-points, spin-polarised, light settings) to 28 s (324 k-points) on 16 vCPUs (Intel Xeon), summing to 52 s.", "r²SCAN relaxation (16 atoms, 140 k-points, 4 steps): 12 s on 16 vCPUs (Intel Xeon).", "r²SCAN single point with band energies, 3 runs (16 atoms, 180 k-points): from 20 s (bands at 30 k-points) to 54 s (bands at 520 k-points) on 16 vCPUs (Intel Xeon), summing to 1.7 min.", "r²SCAN single point with density of states (16 atoms, 72 k-points, 576-point k-mesh for the density of states): 16 s on 16 vCPUs (Intel Xeon).", "r²SCAN+SOC single point with density of states (16 atoms, 72 k-points, 576-point k-mesh for the density of states): 49 s on 16 vCPUs (Intel Xeon).", "r²SCAN+SOC single point with band energies (16 atoms, 72 k-points, bands at 13 k-points): 27 s on 16 vCPUs (Intel Xeon).", "Together these used 75 vCPU-minutes."]}}